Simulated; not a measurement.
{"formula": "Y4GeCBi", "space_group": "Cmcm", "property": "plasma frequency and Fermi velocity", "method": {"name": "r²SCAN", "program": "The DFT code and BoltzTraP2 26.3.1", "known_error": "In our tests on 28 metals, its plasma frequencies missed the measured ones by 13% in the median and were mostly too high, most of all in the magnets Fe and FeSn, at 1.7 and 2.6 times the measured."}, "notes": ["BoltzTraP2 interpolated the bands from 707 irreducible k-points. The sums over the Fermi surface are at 300 K, without spin–orbit coupling. The plasma frequency is Drude's, unscreened. All electrons are taken to have one mean free path λ, which isn't calculated. Correlations that make electrons heavier are left out."], "structure": {"cell": {"a": 6.737, "b": 15.532, "c": 6.753}, "sites": [["Y", "4c", 0, 0.0827, 0.25], ["Y", "4c", 0, 0.4057, 0.25], ["Y", "8d", 0.25, 0.25, 0], ["Ge", "4c", 0, 0.8861, 0.25], ["C", "4c", 0, 0.2468, 0.25], ["Bi", "4c", 0, 0.6048, 0.25]], "relaxed_in": "r²SCAN", "starting_structure": "a calculated one from the Alexandria database"}, "values": {"plasma_frequency_eV": 2.39, "rms_fermi_velocity_1e5_m_per_s": 3.16, "resistivity_times_mean_free_path_1e-16_ohm_m2": 29.6, "lowest_plasma_frequency_eV": 2.29, "highest_plasma_frequency_eV": 2.48, "resistivity_times_mean_free_path_along_best_axis_1e-16_ohm_m2": 28.4, "resistivity_times_mean_free_path_along_worst_axis_1e-16_ohm_m2": 31.7}, "ground_state": {"method": "r²SCAN", "program": "dft", "energy_above_hull_meV_per_atom": 30, "magnetic_order": "none"}, "notes_on_the_results": {"notes": ["The plasma frequency is 2.48 eV along c, 2.39 along b and 2.29 along a, with a root mean square of 2.39. On their own k-mesh, these sums have 0.55 states per eV and atom at the Fermi level.", "The resistivity times λ is 28.4 × 10⁻¹⁶ Ω m² along b, 28.9 along c and 31.7 along a, with a harmonic mean of 29.6."]}, "run_times": {"this_property": ["r²SCAN single point with band energies, 7 runs (14 atoms, 144 k-points): from 10 s (bands at 42 k-points) to 35 s (bands at 707 k-points) on 16 vCPUs (AMD EPYC), summing to 2.9 min.", "BoltzTraP2, band interpolation and Boltzmann transport, 4 runs (14 atoms, 10 bands): from 2 s (42 irreducible k-points) to 5 s (707 irreducible k-points) on 4 vCPUs (Intel Xeon), summing to 12 s.", "Together these used 47 vCPU-minutes."]}}